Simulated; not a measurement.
{"formula": "LiCaPuF8", "space_group": "C2", "property": "magnetic ground state among collinear orders", "method": {"name": "r²SCAN+U (U = 1 eV on Pu)", "program": "dft", "known_error": "Our tests don't give its error for the magnetic order of a compound of Np or Pu, and it can choose the wrong order, or give one to a crystal that really has none."}, "notes": ["The moments are spins alone, and a site's is that within a sphere whose radius is about 0.4 of its atom's shortest bond.", "The values with spin–orbit coupling rest on a further run, with no atom moved and the spins started along c. All the others leave it out. A small change in an actinide's spin doesn't show that the coupling matters little.", "The moments on plutonium are the spins alone, without the orbital moment, which opposes the spin and is usually as large or larger. The real moments on plutonium, and their order, may be quite different, or they may vanish.", "With spin–orbit coupling a gap in r²SCAN+U is usually too narrow, so it needn't be nearer the real one than the gap without."], "caution": "Some of these results are doubtful; see the notes after them.", "structure": {"cell": {"a": 6.713, "b": 10.805, "c": 4.994, "beta": 127.78}, "sites": [["Li", "2a", 0, 0, 0], ["Ca", "2b", 0, 0.7003, 0.5], ["Pu", "2a", 0, 0.4381, 0], ["F", "4c", 0.1291, 0.2894, 0.3442], ["F", "4c", 0.1494, 0.8716, 0.8872], ["F", "4c", 0.2171, 0.5255, 0.5001], ["F", "4c", 0.2168, 0.5961, 0.0029]], "relaxed_in": "r²SCAN+U (U = 1 eV on Pu)", "starting_structure": "a calculated one, made by putting other elements into a structure from the Materials Project or the Crystallography Open Database and relaxing it with the learned potential PET-OMat"}, "values": {"magnetic_order": "ferromagnetic", "kind_of_order_is_decided_in_this_method": false, "net_moment_μB_per_formula_unit": 3.0, "magnetisation_T": 0.24, "site_moments_μB": {"Pu": 2.71}, "with_spin_orbit": {"sizes_of_spin_moments_μB": {"Pu": 2.54}, "net_spin_moment_μB_per_formula_unit": 2.85}, "without_it_on_the_same_k_points": {"sizes_of_spin_moments_μB": {"Pu": 2.71}, "net_spin_moment_μB_per_formula_unit": 3.0}, "list_of_orders": [{"order": "parallel spins", "energy_meV_per_magnetic_atom": 0}, {"order": "spins opposed in none of the Pu–Pu pairs at 4.99 Å, all at 5.38 Å and half at 6.36 Å", "energy_meV_per_magnetic_atom": 0.2}, {"order": "spins opposed in all of the Pu–Pu pairs at 4.99 Å, none at 5.38 Å and half at 6.36 Å", "energy_meV_per_magnetic_atom": 0.3}, {"order": "spins opposed in none of the Pu–Pu pairs at 4.99 Å, none at 5.38 Å and all at 6.36 Å", "energy_meV_per_magnetic_atom": 0.3}]}, "ground_state": {"method": "r²SCAN+U", "program": "dft", "energy_above_hull_meV_per_atom": 50}, "notes_on_the_results": {"notes": ["By their coarse meshes of k-points, the list's energies can be several meV off.", "The lowest orders that were compared lie within 1 meV per magnetic atom of each other, so in this method the crystal would order only below about 10 K, if at all, unless other pairs of spins couple more strongly.", "The crystal's relaxation moved far from the starting structure.", "The crystal's relaxation began in space group I-4 with 11 atoms in the primitive cell, and didn't keep that symmetry.", "The magnetic order is undecided, since the lowest states are too close to rank with confidence. One of them has opposed spins and no net moment, and the values are for another.", "This is the lowest state found from 11 collinear starts. The list's distances and energies, per Pu, are from rougher runs with fewer k-points, on the structure relaxed from parallel spins. With the full k-points, and relaxed only where that promised a gain, the best other state lies 0.2 meV per Pu higher. The gap depends on the order: in r²SCAN+U and on the same k-points, another state, with opposed spins and no net moment, has a gap that is 0.07 eV wider. The list leaves out further states, from +0.3 up.", "The electrons with a U may settle in several states, and this is the lowest that a search found in this cell. The orbitals with a U have less symmetry than the starting structure, and the atoms were free to follow. An order of f orbitals can distort a crystal far more here than it really does."]}}